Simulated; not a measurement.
{"formula": "Sr2CrO4", "space_group": "Pna2_1", "property": "electric field gradients and quadrupole couplings", "method": {"name": "r²SCAN+U (U = 1 eV on Cr)", "program": "dft", "known_error": "In our tests on 74 crystals, none a known magnet or with a U, 83 quadrupole couplings lay typically 10% from the measured ones, but small ones can be far off, and in four salts with nearly degenerate d orbitals Fe's Mössbauer splittings were mostly 1.6 to 3 times too large."}, "notes": ["The gradients are for atoms at rest. Vzz is the tensor's principal value of largest size. A coupling is the size of eQVzz/h, for the isotope's tabulated quadrupole moment Q (Stone, IAEA, INDC(NDS)-0833, 2021). A site's number counts its element's sites in the structure's order.", "The gradients are those of the magnetic state, whose order, uneven filling of the orbitals or slight distortion can give a site a gradient or an asymmetry that the structure's symmetry forbids. Where it makes a site's atoms differ, the largest is given. An NQR line leaves out the hyperfine field of that order, which would split it.", "The remaining notes are on the crystal's structure and ground state.", "In our tests on oxides, the gap in r²SCAN with a U missed measured ones by 0.5 eV on average, and was about as often too wide as too narrow.", "r²SCAN+U can choose the wrong magnetic order, or give one to a crystal that really has none."], "caution": "Some of these results are doubtful; see the notes after them.", "structure": {"cell": {"a": 14.157, "b": 5.809, "c": 10.014}, "sites": [["Sr", "4a", 0.0477, 0.2282, 0], ["Sr", "4a", 0.1199, 0.1908, 0.3641], ["Sr", "4a", 0.1301, 0.7219, 0.7755], ["Sr", "4a", 0.2048, 0.6903, 0.1389], ["Cr", "4a", 0.0245, 0.2755, 0.65], ["Cr", "4a", 0.2286, 0.6954, 0.4917], ["O", "4a", 0.0129, 0.054, 0.7671], ["O", "4a", 0.0302, 0.475, 0.22], ["O", "4a", 0.0453, 0.7798, 0.0056], ["O", "4a", 0.1225, 0.8422, 0.5258], ["O", "4a", 0.1386, 0.3634, 0.5996], ["O", "4a", 0.1997, 0.14, 0.135], ["O", "4a", 0.2061, 0.445, 0.9295], ["O", "4a", 0.2558, -0.0007, 0.8579]], "relaxed_in": "r²SCAN+U (U = 1 eV on Cr)", "starting_structure": "a measured one from the Crystallography Open Database"}, "values": {"sites": {"Sr1": {"Vzz_1e21_V_per_m2": -8.2, "asymmetry": 0.91, "isotope": "87Sr", "quadrupole_coupling_size_MHz": 60.5, "highest_NQR_line_MHz": 9.36}, "Sr2": {"Vzz_1e21_V_per_m2": 6.98, "asymmetry": 0.31, "isotope": "87Sr", "quadrupole_coupling_size_MHz": 51.5, "highest_NQR_line_MHz": 8.51}, "Sr3": {"Vzz_1e21_V_per_m2": -4.54, "asymmetry": 0.71, "isotope": "87Sr", "quadrupole_coupling_size_MHz": 33.5, "highest_NQR_line_MHz": 5.34}, "Sr4": {"Vzz_1e21_V_per_m2": 6.01, "asymmetry": 0.57, "isotope": "87Sr", "quadrupole_coupling_size_MHz": 44.3, "highest_NQR_line_MHz": 7.19}, "Cr1": {"Vzz_1e21_V_per_m2": 2.09, "asymmetry": 0.29, "isotope": "53Cr", "quadrupole_coupling_size_MHz": 7.58, "highest_NQR_line_MHz": 3.84}, "Cr2": {"Vzz_1e21_V_per_m2": 3.02, "asymmetry": 0.22, "isotope": "53Cr", "quadrupole_coupling_size_MHz": 11.0, "highest_NQR_line_MHz": 5.52}, "O1": {"Vzz_1e21_V_per_m2": 3.15, "asymmetry": 0.79, "Vzz_axis": "towards a neighbouring Cr", "isotope": "17O", "quadrupole_coupling_size_MHz": 1.95, "highest_NQR_line_MHz": 0.535}, "O2": {"Vzz_1e21_V_per_m2": 4.02, "asymmetry": 0.14, "Vzz_axis": "towards a neighbouring Cr", "isotope": "17O", "quadrupole_coupling_size_MHz": 2.49, "highest_NQR_line_MHz": 0.743}, "O3": {"Vzz_1e21_V_per_m2": 4.0, "asymmetry": 0.57, "Vzz_axis": "towards a neighbouring Cr", "isotope": "17O", "quadrupole_coupling_size_MHz": 2.47, "highest_NQR_line_MHz": 0.703}, "O4": {"Vzz_1e21_V_per_m2": -5.46, "asymmetry": 0.55, "Vzz_axis": "at 89° to its shortest bond (to Cr)", "isotope": "17O", "quadrupole_coupling_size_MHz": 3.38, "highest_NQR_line_MHz": 0.962}, "O5": {"Vzz_1e21_V_per_m2": 4.69, "asymmetry": 0.34, "Vzz_axis": "towards a neighbouring Cr", "isotope": "17O", "quadrupole_coupling_size_MHz": 2.9, "highest_NQR_line_MHz": 0.851}, "O6": {"Vzz_1e21_V_per_m2": -5.11, "asymmetry": 0.75, "Vzz_axis": "at 87° to its shortest bond (to Cr)", "isotope": "17O", "quadrupole_coupling_size_MHz": 3.16, "highest_NQR_line_MHz": 0.872}, "O7": {"Vzz_1e21_V_per_m2": 4.82, "asymmetry": 0.28, "Vzz_axis": "towards a neighbouring Cr", "isotope": "17O", "quadrupole_coupling_size_MHz": 2.98, "highest_NQR_line_MHz": 0.881}, "O8": {"Vzz_1e21_V_per_m2": -4.66, "asymmetry": 0.63, "Vzz_axis": "at 88° to its shortest bond (to Cr)", "isotope": "17O", "quadrupole_coupling_size_MHz": 2.88, "highest_NQR_line_MHz": 0.81}}}, "ground_state": {"method": "r²SCAN+U", "program": "dft", "energy_above_hull_meV_per_atom": 0, "magnetic_order": "antiferromagnetic", "kind_of_order_is_decided_in_this_method": false}, "notes_on_the_results": {"notes": ["By Löwdin's projections, O4's p orbital along the axis of Vzz holds 1.73 electrons, and the two across it 1.60 each on average; O6's p orbital along the axis of Vzz holds 1.73 electrons, and the two across it 1.60 each on average; O7's p orbital along the axis of Vzz holds 1.55 electrons, and the two across it 1.71 each on average. These counts move charge from anions to cations, so they compare only between sites with like neighbours, and to about 0.03 electron. In our tests an imbalance of under 0.2 electron followed the gradient poorly.", "Where the asymmetry is near 1, Vzz's sign and axis say little.", "The remaining notes are on the crystal's structure and ground state.", "The magnetic order is undecided, since the lowest states are too close to rank with confidence.", "The electrons with a U may settle in several states, and this is the lowest that a search found in this cell."]}, "run_times": {"this_property": ["r²SCAN+U single point with electric field gradients (56 atoms, 48 k-points, spin-polarised): 3.6 min on 16 vCPUs (AMD EPYC).", "r²SCAN+U single point (56 atoms, 48 k-points, spin-polarised): 4.5 min on 16 vCPUs (AMD EPYC).", "Together these used 2.2 vCPU-hours."]}}